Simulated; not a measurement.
{"molecule": "GeH2(NMe2)", "what": "The cross section and rate for the ionisation of (dimethylamido)dihydridogermanium by electrons, with its polarisability, in the gas", "formula": "C2H8GeN", "ligands": {"NMe2": "dimethylamido"}, "about": "Each species is calculated as one molecule in vacuum, in its lowest form found. Molecules are chosen to fill series, and some have never been made.", "series": ["The ions of MH2(NMe2), in the gas", "The ions of Ge(NMe2)X2, in the gas", "The ions of GeH2X, in the gas", "The ions of GeHₙ(NMe2), in the gas", "The ions of GeH₃₋ₙ(NMe2)ₙ, in the gas", "The ions of GeH2(NMe2)ₙ, in the gas"], "method": {"structure": "The lowest form found of the neutral, a doublet, from starts that the learned potential OrbMol-v2 proposed. It was relaxed in ωB97X-D3(BJ), in PySCF.", "cross_section": "The binary-encounter-Bethe (BEB) model of Kim and Rudd (Phys. Rev. A 50, 3954), a formula with no fitted constant, on the binding and kinetic energies of Hartree–Fock orbitals from PySCF 2.15.1. Those are in def2-TZVP. The level with the largest share (97%) of the orbital that ωB97X-D3(BJ)'s ion lacks is moved to ωB97M-V's vertical ionisation energy, as is any that lies above that, and the others keep Hartree–Fock's energies, which are often too deep. The rates depend strongly on those levels, so they're rougher than the peak. It's the total over all the ions that a collision gives, but leaves out excitation followed by autoionisation. Orbitals of like energies are listed together. Atoms beyond Ne have that basis uncontracted, and SBKJC core potentials, after Huo and Kim (Chem. Phys. Lett. 319, 576). Ionisation from those cores is left out.", "on_G₀W₀'s_levels": "The same sum, on ωB97X-D3(BJ)'s orbitals in that basis, with their binding energies from PySCF's G₀W₀ (density-fitted, by analytic continuation), and with no level moved. Each estimates a band of the photoelectron spectrum, without spin–orbit coupling, though beyond about 20 eV a real band often breaks up into satellites. Levels that DFT puts deeper than 40 eV only keep DFT's energies, and are marked so. A level's make-up is Löwdin's, in the free atoms' orbitals. Each spin has levels of its own, which only roughly stand for the ion's multiplets.", "dipole_and_polarisability": "ωB97M-V without its VV10 term, in PySCF, with all electrons in x2c-TZVPPall and diffuse functions. The polarisability is the electronic part alone, from the dipole in small static fields."}, "checks_against_measurements": ["On 13 measured peak cross sections of main-group molecules (etchants, CO2 and halides of Si, Ga, Ge and Sn), BEB on Hartree–Fock's levels is off by a mean of 1.54 Å² (20.6%), and it misses the limits that were set beforehand (20% in values, 50% in their differences, and 85% of those with the right sign). Its mean signed error is -9.8%, and its largest is 3.71 Å². Its differences between related molecules are 38% off, and 10 of the 11 that are clearly not zero have the right sign. On those 13, BEB on G₀W₀'s levels is off by 22.7%, and misses the limits too. On 7 more (alcohols, oxides of nitrogen and C2H2), which are too few to judge, the two are off by 12.5% and 20.6%, or 16.1% and 19.5% with a rough value for SiMe4.", "The rates, and the cross sections away from the peak, aren't checked.", "On 240 measured photoelectron bands up to 20 eV, of 50 small closed-shell molecules with no metal (matched in order), G₀W₀ is off by a mean of 0.24 eV (1.6%) and at most 1.0 eV, which passes the limit of 3% that was set beforehand. On 58 measured first bands of closed shells, many with heavy atoms, G₀W₀ is off by a mean of 0.15 eV (1.3%) and at most 0.5 eV, which passes the limit of 3% that was set beforehand. Radicals' aren't checked.", "On 16 measured polarisabilities (of hydrides, halides, three metallocenes and OsO4), ωB97M-V is off by a mean of 0.31 Å³ (3.6%), which passes the limit of 6% that was set beforehand, as do its trends. It had no case like this one, so this counts as unchecked."], "vertical_ionisation_energy_eV": {"ωB97M-V": 7.28, "PBE0-D3(BJ)": 7.22, "r²SCAN-D4": 7.19, "B2GP-PLYP-D3(BJ)": 7.11, "CCSD(T)": 7.07}, "Hartree–Fock_orbitals_[binding_eV,kinetic_eV,electrons]": [[8.2, 24.0, 1, "moved to the ionisation energy"], [9.3, 36.0, 1], [10.9, 31.9, 1], [12.2, 15.0, 1], [12.6, 33.3, 1], [12.7, 15.3, 1], [12.9, 34.0, 1], [14.1, 33.9, 2], [14.8, 27.5, 2], [16.0, 21.3, 1], [16.4, 23.3, 1], [16.5, 33.3, 2], [16.8, 25.7, 1], [17.1, 26.9, 1], [18.9, 22.1, 1], [19.7, 20.4, 1], [23.1, 35.2, 2], [26.0, 37.0, 2], [32.4, 46.2, 2], [306.1, 435.9, 4], [423.0, 601.9, 2]], "BEB_cross_section_Å²": {"8 eV": 0.121, "10 eV": 0.51, "12 eV": 1.01, "15 eV": 2.2, "20 eV": 4.78, "30 eV": 8.6, "50 eV": 11.5, "70 eV": 12.0, "100 eV": 11.5, "200 eV": 8.92, "500 eV": 5.13, "1000 eV": 3.08}, "its_peak": {"eV": 69, "Å²": 12.0}, "BEB_rate_coefficient_for_Maxwellian_electrons_m³_per_s": {"kT = 2 eV": {"value": 6.3e-16, "with_the_methods'_highest_and_lowest_ionisation_energies": [6.3e-16, 7e-16]}, "kT = 3 eV": {"value": 3.6e-15, "with_the_methods'_highest_and_lowest_ionisation_energies": [3.6e-15, 3.8e-15]}, "kT = 5 eV": {"value": 1.9e-14, "with_the_methods'_highest_and_lowest_ionisation_energies": [1.9e-14, 2e-14]}, "kT = 10 eV": {"value": 8.9e-14, "with_the_methods'_highest_and_lowest_ionisation_energies": [8.9e-14, 9.1e-14]}}, "on_G₀W₀'s_levels": {"G₀W₀_levels_[binding_eV,kinetic_eV,electrons,make-up]": [[7.4, 25.5, 1, "45% Ge 4p, 28% N 2p"], [8.8, 35.0, 1, "58% N 2p"], [9.9, 32.0, 1, "45% N 2p, 26% Ge 4p"], [11.7, 15.4, 1, "58% H 1s, 37% Ge 4p"], [12.1, 15.8, 1, "59% H 1s, 35% Ge 4p"], [12.1, 34.6, 2, "35% N 2p, 27% H 1s"], [13.4, 34.0, 2, "52% C 2p, 32% H 1s"], [14.1, 28.2, 2, "59% C 2p, 38% H 1s"], [15.3, 23.2, 2, "39% C 2p, 34% H 1s"], [15.5, 34.4, 2, "46% C 2p, 29% N 2p"], [15.7, 26.4, 2, "50% C 2p, 25% H 1s"], [17.5, 23.0, 1, "28% H 1s, 26% Ge 4s"], [18.0, 22.4, 1, "30% Ge 4s, 30% H 1s"], [20.7, 34.7, 2, "28% H 1s, 22% C 2s"], [23.2, 38.2, 2, "48% C 2s, 31% H 1s"], [27.8, 46.9, 2, "44% N 2s, 24% C 2s"], [280.2, 435.5, 4, "99% C 1s", "DFT's"], [392.2, 601.4, 2, "100% N 1s", "DFT's"]], "BEB_cross_section_Å²": {"8 eV": 0.0843, "10 eV": 0.508, "12 eV": 1.11, "15 eV": 2.58, "20 eV": 5.58, "30 eV": 9.75, "50 eV": 12.8, "70 eV": 13.2, "100 eV": 12.6, "200 eV": 9.67, "500 eV": 5.53, "1000 eV": 3.32}, "its_peak": {"eV": 67, "Å²": 13.2}, "BEB_rate_coefficient_for_Maxwellian_electrons_m³_per_s": {"kT = 2 eV": 6.7e-16, "kT = 3 eV": 4.1e-15, "kT = 5 eV": 2.2e-14, "kT = 10 eV": 1e-13}, "agreement": "Its first level, at 7.45 eV, is 2% above ωB97M-V's vertical ionisation energy. Its peak is 10% above that on Hartree–Fock's levels, and its rate at kT = 3 eV is 12% above theirs."}, "in_ωB97M-V": {"dipole_moment_D": 1.22, "mean_polarisability_Å³": 11.3}, "atoms_in_ωB97X-D3(BJ)_Å": "Ge 0.000 0.000 0.000; H -0.022 0.640 1.412; H -0.824 0.856 -0.997; C 2.062 0.001 -1.968; N 1.738 0.156 -0.564; C 2.824 -0.207 0.322; H 2.331 -1.034 -2.224; H 2.913 0.641 -2.228; H 1.214 0.299 -2.587; H 2.529 -0.060 1.363; H 3.697 0.426 0.124; H 3.136 -1.254 0.196", "run_times": ["ωB97X-D3(BJ) relaxations of a neutral species, with its vibrations, and its single points in four functionals and with spin–orbit coupling, and its ions at that structure, its Hartree–Fock orbitals and its dipole in small fields, in PySCF (12 atoms): 2,071 s on 4 vCPUs (Intel Xeon).", "ωB97X-D3(BJ) single points of a neutral and its cation, with the neutral's Hartree–Fock orbitals and G0W0 levels, in PySCF (12 atoms): 86 s on 4 vCPUs (Intel Xeon)."]}